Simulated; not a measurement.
{"formula": "Zn2Ta2VO8", "space_group": "C2/c", "property": "effective masses", "method": {"name": "r²SCAN+U without spin–orbit coupling or phonons, as the bare bands' conductivity masses, averaged over each edge's carriers at 300 K", "program": "The DFT code and BoltzTraP2 26.3.1"}, "notes": ["A carrier's mass is the harmonic mean over directions.", "The distance to the next band is the least at one k-point, among the states within 0.1 eV of the edge.", "Spin–orbit coupling on its heavy atoms can change the masses markedly.", "The moments are held in their order, which a real crystal may have lost at 300 K. Another order, even of nearly the same energy, can halve or double a heavy mass.", "Values are capped at 50 mₑ. A heavier mass is only rough, and the interpolation's noise can make it far too light.", "These masses can depend strongly on the U, and with the same U two codes differed by a quarter in one of our tests. Real carriers in such a crystal may hop as small polarons, which are left out.", "Coordinates of k are in the reciprocal axes of the conventional cell.", "The remaining notes are on the crystal's structure and ground state.", "In our tests on oxides, the gap in r²SCAN with a U missed measured ones by 0.5 eV on average, and was about as often too wide as too narrow.", "r²SCAN+U can choose the wrong magnetic order, or give one to a crystal that really has none."], "caution": "Some of these results are doubtful; see the notes after them.", "structure": {"cell": {"a": 19.156, "b": 5.895, "c": 5.232, "beta": 90.27}, "sites": [["Zn", "8f", 0.2194, 0.1527, 0.2659], ["Ta", "8f", 0.1158, 0.3419, 0.7624], ["V", "4e", 0, 0.1408, 0.25], ["O", "8f", 0.0598, 0.1248, 0.907], ["O", "8f", 0.0703, 0.3859, 0.427], ["O", "8f", 0.1795, 0.3976, 0.0634], ["O", "8f", 0.1935, 0.1467, 0.6348]], "relaxed_in": "r²SCAN+U (U = 1 eV on V)", "starting_structure": "a calculated one from the Materials Project"}, "values": {"electron_mass_mₑ": 3.3, "electron_masses_by_direction_mₑ": {"at 36° from the normal to the ab plane": 2.3, "along b": 4.0, "at 20° from [10−1]": 4.2}, "electron_density_of_states_mass_mₑ": 5.8, "effective_density_of_conduction_states_at_300_K_per_cm3": 3.5e+20, "conduction_bottom_at": "near k = (0.09, 0.32, 0.46)", "distance_to_the_next_conduction_band_of_its_spin_eV": 0.01, "hole_mass_mₑ": 12, "hole_masses_by_direction_mₑ": {"along b": 4.2, "at 2° from the normal to the ab plane": "over 50", "at 2° from a": "over 50"}, "hole_density_of_states_mass_mₑ": 15, "effective_density_of_valence_states_at_300_K_per_cm3": 1.4e+21, "valence_top_at": "zone-boundary point k = (0.5, 0.5, −0.5)", "distance_to_the_next_valence_band_of_its_spin_eV": 0.01}, "ground_state": {"method": "r²SCAN+U", "program": "dft", "energy_above_hull_meV_per_atom": 21, "magnetic_order": "antiferromagnetic"}, "notes_on_the_results": {"notes": ["Holes, whose edge lies at the zone-boundary point k = (0.5, 0.5, −0.5): 4.15 mₑ along b, 170 at 2° from the normal to the ab plane and 790 at 2° from a, with a harmonic mean of 12.1. Their density-of-states mass, with all bands and valleys, is 14.8 mₑ. At the edge's own wavevector, the next band of its spin lies 0.18 eV lower. Among the states within 0.1 eV of the edge, that vertical distance falls to about 0.01 eV."], "on_the_method": {"known_error": "We have no test on magnets or on bands as narrow as its electrons' and holes', whose masses depend strongly on the functional and the U, and whose real carriers often hop as small polarons."}}, "run_times": {"this_property": ["r²SCAN+U single point with band energies, 6 runs (26 atoms, 160 k-points, spin-polarised): from 76 s (bands at 2 k-points) to 5.5 min (bands at 320 k-points) on 16 vCPUs (Intel Xeon), summing to 19 min.", "BoltzTraP2, band interpolation and Boltzmann transport (26 atoms, 14 bands, 421 irreducible k-points): 11 s on 4 vCPUs (AMD EPYC).", "Together these used 5.0 vCPU-hours."]}}